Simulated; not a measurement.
{"material": "amorphous SiO₂/largely crystalline HfO₂ with an oxide layer of 75% Th and 25% Mo", "family": "dipole layers between amorphous silica and largely crystalline hafnia", "design": {"dopant": "Mo", "codopant": "Th", "share": 75}, "added_cations_1e14_per_cm2": {"Mo": 1.81, "Th": 5.44}, "method": "Learned potentials made this structure. NEP89 quenched the two films, and PET-MAD relaxed them, and then, with every mass set to 25 u, melted the middle of the stack at 5000 K, held it at 3200 K for 4.5 ps, cooled it to 1400 K in 9 ps and then to 100 K, and relaxed it. r²SCAN at 500 eV (PAW, Γ point, dipole correction) then relaxed it for up to 12 steps, towards 0.12 eV/Å. Atoms tagged 0 stayed where the potentials put them, and those tagged 2 moved as one body. The undoped stacks' and crystalline oxides' values were calculated beforehand in the DFT code, with the same PAW files. A threshold shift is the vacuum step of a blank, which is the same stack with a layer of HfO₂, less this stack's.", "check_against_measurements": "This method missed its check: for six elements, differences between mean shifts were 0.32 V off, where 0.25 was allowed and predicting no change gives 0.44. That supports a large change's direction, and not its size. The other quantities are unchecked. No measured shift was compared for Mo. No measured shift was compared for Th.", "limits": "There is no silicon channel, gate metal or fixed charge, and the layer was put at the interface by hand. The potentials have no explicit long-range electrostatics. PET-MAD's energies favour large dipoles more than r²SCAN's do, so it probably exaggerates differences between layers. The slab's free faces can set its gap. The melt's height is fixed by an assumed volume for each oxide, which the added thickness mostly repeats.", "note": "This is one small glass. Its step scatters from glass to glass by 0.6 to 1.2 V, depending on the layer, so only the mean of many is a prediction. A state's shares are as the DFT code divides it among the atoms, and another division would give other shares.", "zero_of_the_shifts": "The blank only adds HfO₂ to HfO₂, which should shift nothing, yet its vacuum step lies 0.26 ± 0.05 V from that of the stack with no layer, for an unknown cause. So the zero of these shifts is unsure by about that much, and those from the blank were mostly more negative than the measured ones.", "threshold_shift_of_all_cells_V": {"mean": -0.302, "standard_error": 0.068, "cells": 125, "mean_from_the_stack_with_no_layer": -0.033}, "r2SCAN": {"vacuum_step_hafnia_less_silica_eV": -0.703, "slab_gap_eV": 2.262, "highest_filled_state_shares": {"O": 0.95, "Si": 0.0, "Hf": 0.04, "Th": 0.0, "Mo": 0.0}, "lowest_empty_state_shares": {"O": 0.38, "Si": 0.0, "Hf": 0.01, "Th": 0.03, "Mo": 0.58}, "threshold_shift_V": -0.094, "largest_force_left_eV_per_angstrom": 0.443, "dopants": {"Mo": {"effective_coordination_number": 4.19, "oxygen_bond_angstrom": 1.81, "share_of_its_oxygens_on_Si": 0.11, "share_of_its_oxygens_on_Hf": 0.56}, "Th": {"effective_coordination_number": 5.64, "oxygen_bond_angstrom": 2.339, "share_of_its_oxygens_on_Si": 0.41, "share_of_its_oxygens_on_Hf": 0.59}}, "Si_O_Si_bridges": 41, "oxygens_on_one_Si": 14, "O_O_bonds": 0}, "structure_from_the_learned_potentials": {"cell_angstrom": [10.5, 10.5, 30.0], "elements": "O Si O O Si O O O Si O O O Si Si O O Si O O Si Si Si O O O O O O O Si Si O O Si O Si Si O Si O O O O O O O Si O O Si O Si O Si O Si O O O Si O O O Si O O Si Si O O O O O O Hf O O Hf O Hf O Hf O O Hf O O O O O O Hf O O Hf Hf O O Hf O Hf O O O O O O Hf Hf Hf O Hf O Hf Hf O Hf O O O O Hf O O O Hf Hf O O Hf O O O Hf O O Hf O O O Hf O O O O O Th O O O Th O O O Th O Th O Th O O O O O Mo O Th O O Mo", "tags": "11101001111001111000000001101101110011010000100011111010011010010000101122212222121121212211212111112211211111222112112211221221122212111222122111111111111111111111111111", "positions_angstrom": [[0.449, 8.227, 12.745], [7.768, 9.366, 14.251], [5.983, 6.161, 9.269], [5.727, 4.44, 7.439], [4.402, 8.094, 12.015], [9.86, 3.636, 6.039], [4.069, 10.345, 7.778], [7.692, 7.807, 10.569], [1.98, 0.835, 10.727], [6.804, 3.792, 9.786], [7.734, 2.31, 14.032], [3.89, 1.062, 5.435], [5.192, 7.603, 6.223], [4.58, 0.787, 11.585], [0.914, 4.918, 10.38], [3.161, 5.806, 9.24], [1.568, 6.122, 9.454], [2.062, 2.992, 5.788], [9.553, 6.292, 6.197], [6.739, 4.906, 8.596], [4.602, 10.347, 6.232], [10.162, 10.208, 6.665], [0.714, 2.523, 7.975], [4.682, 3.587, 5.351], [3.867, 2.398, 7.694], [8.338, 7.909, 13.792], [10.244, 3.275, 15.44], [0.279, 1.008, 5.868], [8.922, 2.342, 9.172], [8.564, 8.662, 9.522], [3.622, 2.554, 6.074], [1.235, 7.464, 10.289], [4.604, 9.721, 11.945], [7.142, 1.433, 12.812], [6.201, 0.14, 6.4], [4.479, 6.776, 9.067], [0.614, 8.66, 11.211], [0.51, 1.495, 10.463], [4.22, 1.172, 8.72], [1.726, 9.824, 11.165], [7.399, 4.626, 5.463], [4.439, 8.884, 5.525], [8.222, 4.952, 7.91], [5.248, 6.187, 5.428], [5.157, 1.113, 10.035], [1.017, 6.368, 7.905], [5.783, 4.693, 5.846], [9.318, 7.638, 8.533], [10.145, 5.705, 12.73], [10.468, 4.506, 11.671], [9.746, 9.26, 10.498], [9.468, 4.305, 16.4], [1.363, 0.506, 14.318], [8.778, 4.847, 6.363], [5.562, 1.571, 12.58], [7.301, 9.563, 6.903], [8.658, 9.953, 6.124], [2.709, 1.018, 9.336], [3.301, 7.685, 13.196], [10.303, 7.266, 7.289], [7.903, 1.955, 11.477], [10.142, 0.188, 8.219], [4.367, 7.405, 7.594], [8.134, 3.075, 10.359], [7.586, 9.566, 8.505], [0.325, 8.695, 6.635], [10.347, 1.604, 8.986], [0.586, 2.57, 6.36], [8.927, 4.35, 11.024], [6.732, 8.081, 6.5], [7.617, 10.383, 12.945], [4.301, 7.702, 10.42], [8.769, 9.645, 22.634], [5.27, 6.922, 22.834], [1.771, 8.396, 24.22], [9.269, 8.214, 19.805], [3.512, 2.001, 24.643], [0.016, 0.56, 23.113], [5.263, 4.393, 22.637], [0.017, 5.809, 23.12], [6.866, 0.937, 16.774], [5.272, 8.396, 24.224], [1.688, 0.745, 19.203], [3.855, 9.782, 15.734], [7.018, 0.558, 23.121], [2.038, 5.728, 18.709], [7.016, 1.998, 24.649], [5.797, 7.801, 19.523], [0.02, 9.691, 24.587], [1.768, 6.922, 22.832], [6.521, 4.679, 13.494], [1.774, 10.259, 16.04], [1.766, 1.672, 22.828], [4.793, 0.293, 18.582], [8.764, 3.145, 24.224], [1.954, 9.771, 20.554], [4.698, 5.293, 18.781], [2.016, 3.328, 18.356], [4.886, 0.987, 16.568], [4.483, 2.866, 17.56], [1.764, 3.144, 24.221], [7.023, 9.692, 24.597], [2.805, 1.16, 16.99], [8.292, 6.121, 18.665], [3.519, 7.252, 24.643], [0.011, 0.725, 16.806], [3.632, 0.515, 20.897], [3.425, 1.799, 19.042], [3.412, 4.718, 17.282], [1.746, 4.403, 20.391], [0.016, 1.997, 24.645], [3.518, 5.809, 23.118], [8.769, 6.922, 22.833], [0.32, 2.049, 18.423], [3.609, 7.055, 19.321], [8.767, 1.675, 22.831], [8.489, 10.467, 17.19], [0.092, 0.034, 21.075], [3.522, 9.694, 24.595], [0.021, 7.25, 24.648], [3.703, 8.577, 20.631], [8.778, 9.991, 20.454], [5.275, 9.643, 22.638], [5.268, 1.671, 22.835], [9.608, 3.735, 17.925], [8.771, 8.396, 24.221], [7.017, 5.807, 23.122], [0.108, 5.595, 20.796], [3.812, 7.205, 17.305], [3.517, 0.558, 23.118], [7.007, 4.44, 24.598], [1.774, 9.643, 22.634], [3.545, 3.2, 20.483], [5.264, 3.146, 24.223], [6.967, 0.226, 21.055], [9.159, 0.891, 18.954], [5.351, 9.785, 20.276], [8.758, 4.395, 22.64], [7.021, 7.248, 24.649], [1.764, 4.393, 22.638], [5.291, 4.38, 20.514], [0.009, 4.44, 24.594], [3.513, 4.443, 24.595], [3.427, 5.747, 20.983], [5.29, 2.448, 15.061], [0.347, 3.191, 12.501], [8.63, 4.226, 20.248], [6.914, 5.558, 21.035], [0.212, 2.991, 20.261], [2.504, 5.564, 15.603], [7.74, 6.509, 12.269], [8.856, 10.209, 15.129], [6.456, 7.237, 16.98], [6.362, 9.138, 15.005], [0.095, 7.138, 18.23], [3.085, 1.413, 11.786], [1.026, 6.798, 14.39], [6.719, 3.158, 19.999], [10.097, 1.671, 13.994], [7.842, 4.242, 16.036], [10.066, 5.805, 16.228], [5.179, 5.021, 15.825], [8.778, 8.405, 17.282], [7.27, 9.575, 18.816], [6.325, 3.892, 15.044], [1.098, 8.297, 16.126], [4.657, 7.706, 15.32], [1.706, 8.325, 19.169], [5.719, 7.377, 12.688], [7.336, 7.64, 18.395]]}, "structure_after_r2SCAN": {"cell_angstrom": [10.5, 10.5, 30.0], "elements": "O Si O O Si O O O Si O O O Si Si O O Si O O Si Si Si O O O O O O O Si Si O O Si O Si Si O Si O O O O O O O Si O O Si O Si O Si O Si O O O Si O O O Si O O Si Si O O O O O O Hf O O Hf O Hf O Hf O O Hf O O O O O O Hf O O Hf Hf O O Hf O Hf O O O O O O Hf Hf Hf O Hf O Hf Hf O Hf O O O O Hf O O O Hf Hf O O Hf O O O Hf O O Hf O O O Hf O O O O O Th O O O Th O O O Th O Th O Th O O O O O Mo O Th O O Mo", "tags": "11101001111001111000000001101101110011010000100011111010011010010000101122212222121121212211212111112211211111222112112211221221122212111222122111111111111111111111111111", "positions_angstrom": [[0.048, 8.265, 12.596], [7.866, 9.848, 14.42], [5.979, 6.169, 9.236], [5.727, 4.44, 7.439], [4.494, 8.26, 11.914], [9.86, 3.636, 6.039], [4.069, 10.345, 7.778], [7.737, 7.818, 10.579], [1.997, 0.896, 10.775], [6.828, 3.804, 9.774], [7.929, 2.575, 13.844], [3.89, 1.062, 5.435], [5.192, 7.603, 6.223], [4.648, 0.961, 11.534], [0.935, 5.058, 10.379], [3.15, 5.866, 9.284], [1.568, 6.232, 9.452], [2.062, 2.992, 5.788], [9.553, 6.292, 6.197], [6.739, 4.906, 8.596], [4.602, 10.347, 6.232], [10.162, 10.208, 6.665], [0.714, 2.523, 7.975], [4.682, 3.587, 5.351], [3.867, 2.398, 7.694], [8.064, 8.256, 14.218], [10.732, 3.85, 15.326], [0.279, 1.008, 5.868], [8.944, 2.39, 9.088], [8.551, 8.676, 9.493], [3.622, 2.554, 6.074], [1.237, 7.619, 10.239], [4.661, 9.885, 11.84], [7.253, 1.62, 12.724], [6.201, 0.14, 6.4], [4.479, 6.776, 9.067], [0.522, 8.784, 11.145], [0.536, 1.547, 10.446], [4.22, 1.172, 8.72], [1.649, 9.928, 11.333], [7.399, 4.626, 5.463], [4.439, 8.884, 5.525], [8.222, 4.952, 7.91], [5.248, 6.187, 5.428], [5.205, 1.25, 9.982], [1.017, 6.368, 7.905], [5.783, 4.693, 5.846], [9.318, 7.638, 8.533], [10.229, 5.754, 12.76], [10.515, 4.596, 11.648], [9.71, 9.404, 10.386], [9.823, 4.87, 16.165], [1.623, 0.778, 14.16], [8.778, 4.847, 6.363], [5.657, 1.738, 12.512], [7.301, 9.563, 6.903], [8.658, 9.953, 6.124], [2.732, 0.92, 9.369], [3.311, 7.888, 13.017], [10.303, 7.266, 7.289], [7.983, 1.954, 11.337], [10.142, 0.188, 8.219], [4.367, 7.405, 7.594], [8.198, 3.141, 10.296], [7.586, 9.566, 8.505], [0.325, 8.695, 6.635], [10.347, 1.604, 8.986], [0.586, 2.57, 6.36], [9.01, 4.38, 10.988], [6.732, 8.081, 6.5], [7.611, 10.553, 12.976], [4.377, 7.786, 10.364], [9.223, 10.348, 22.319], [5.723, 7.626, 22.518], [2.224, 9.1, 23.904], [10.118, 9.049, 19.537], [3.965, 2.704, 24.328], [0.47, 1.263, 22.798], [5.716, 5.096, 22.321], [0.47, 6.512, 22.805], [7.315, 1.693, 16.604], [5.725, 9.099, 23.908], [2.102, 1.3, 18.758], [4.069, 10.058, 15.4], [7.471, 1.262, 22.805], [2.476, 6.283, 18.482], [7.469, 2.701, 24.333], [6.151, 8.451, 19.131], [0.473, 10.395, 24.271], [2.221, 7.625, 22.516], [6.773, 4.942, 13.218], [2.161, 10.662, 15.869], [2.22, 2.376, 22.512], [5.224, 0.779, 18.245], [9.217, 3.848, 23.909], [2.385, 10.406, 20.21], [5.175, 5.889, 18.521], [2.437, 3.866, 17.932], [5.351, 1.206, 16.204], [4.956, 3.457, 17.322], [2.218, 3.847, 23.905], [7.476, 10.395, 24.281], [3.366, 1.629, 16.573], [8.732, 6.81, 18.524], [3.973, 7.955, 24.328], [0.367, 1.318, 16.519], [4.046, 1.154, 20.539], [3.879, 2.375, 18.626], [3.9, 5.231, 17.051], [2.197, 5.004, 20.132], [0.47, 2.7, 24.329], [3.971, 6.512, 22.803], [9.222, 7.626, 22.517], [0.738, 2.7, 18.103], [4.068, 7.667, 19.079], [9.22, 2.378, 22.516], [8.804, 11.121, 17.076], [0.58, 0.842, 20.776], [3.975, 10.398, 24.279], [0.474, 7.953, 24.332], [4.139, 9.199, 20.406], [9.284, 10.687, 20.202], [5.728, 10.346, 22.323], [5.721, 2.374, 22.519], [9.927, 4.375, 17.71], [9.224, 9.099, 23.906], [7.47, 6.511, 22.806], [0.542, 6.246, 20.478], [4.212, 7.622, 17.02], [3.97, 1.262, 22.802], [7.461, 5.144, 24.282], [2.227, 10.347, 22.318], [3.955, 3.814, 20.098], [5.717, 3.85, 23.907], [7.412, 0.886, 20.75], [9.553, 1.604, 18.716], [5.79, 10.391, 20.016], [9.212, 5.098, 22.324], [7.475, 7.952, 24.333], [2.218, 5.096, 22.322], [5.735, 4.953, 20.221], [0.463, 5.144, 24.278], [3.966, 5.147, 24.279], [3.892, 6.38, 20.698], [5.554, 2.845, 14.851], [0.536, 3.294, 12.398], [9.072, 4.835, 19.997], [7.343, 6.194, 20.718], [0.684, 3.629, 19.942], [2.952, 6.054, 15.35], [8.07, 6.924, 12.501], [9.126, 10.656, 15.028], [6.826, 7.602, 16.647], [6.552, 10.017, 15.358], [0.58, 7.719, 18.05], [3.139, 1.55, 11.75], [1.367, 7.126, 14.248], [7.183, 3.734, 19.812], [10.364, 2.028, 14.108], [8.264, 4.745, 15.635], [10.402, 6.375, 15.996], [5.577, 5.451, 15.552], [9.099, 8.962, 17.046], [7.741, 10.124, 18.628], [6.655, 4.222, 14.816], [1.438, 8.706, 15.935], [4.972, 8.041, 15.095], [2.311, 8.956, 18.769], [5.805, 7.67, 12.72], [7.7, 8.181, 18.001]]}, "run_times": ["melt and quench of 2 cells with the learned potential PET-MAD, 64 runs (170 atoms): 2,316 to 6,025 s each on 4 vCPUs (AMD EPYC, Intel Xeon).", "r²SCAN relaxation, 127 runs (170 atoms): 137 to 1,621 s each on 16 vCPUs (AMD EPYC, Intel Xeon).", "HSE06 single point, 4 runs (170 atoms): 528 to 2,302 s each on 16 vCPUs (AMD EPYC, Intel Xeon)."]}